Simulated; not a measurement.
{"formula": "TlInS", "space_group": "P2_1/m", "property": "Bader charges", "method": {"name": "r²SCAN+rVV10, with Bader's analysis of the density", "program": "our DFT code", "known_error": "In our tests on over 100 crystals, our DFT code's and VASP's mean charges of an element differed by 0.01 e in the median, and by about 0.3 e at most, in perchlorates, where our DFT code's match a calculation with all the electrons."}, "notes": ["A Bader charge is not an oxidation state: in a salt it's usually smaller, and in an alloy it also counts how the atoms share the space.", "Our own script averages the atoms' charges, and gives any maximum of the density on a bond between two like atoms of a non-metal or metalloid to those atoms.", "Electrons between the atoms, as in an electride, count as an atom's unless the density has a maximum there.", "The values leave out spin–orbit coupling."], "caution": "The crystal's structure or ground state is in some doubt; see the notes after the results.", "structure": {"cell": {"a": 5.269, "b": 4.032, "c": 7.836, "beta": 92.46}, "sites": [["Tl", "2e", 0.2164, 0.25, 0.3848], ["In", "2e", 0.7995, 0.25, 0.0725], ["S", "2e", 0.497, 0.25, 0.7972]], "relaxed_in": "r²SCAN+rVV10", "starting_structure": "a calculated one from the Alexandria database"}, "values": {"mean_charges_e": {"Tl": 0.41, "In": 0.63, "S": -1.04}, "mean_basin_volumes_Å3": {"Tl": 31.9, "In": 24.0, "S": 27.3}}, "ground_state": {"method": "r²SCAN+rVV10", "program": "our DFT code", "energy_above_hull_meV_per_atom": 56, "magnetic_order": "none"}, "notes_on_the_results": {"notes": ["The remaining notes are on the crystal's structure and ground state.", "The ground state's bands, in r²SCAN+rVV10, touch or overlap only slightly, and that functional can close a real gap."]}, "run_times": {"this_property": ["Our DFT code, r²SCAN+rVV10 single point with Bader charges (6 atoms, 240 k-points): 28 s on 4 vCPUs (Intel Xeon)."]}}